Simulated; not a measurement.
{"formula": "La5Mg3", "space_group": "Cmmm", "property": "electric field gradients and quadrupole couplings", "method": {"name": "r²SCAN", "program": "dft", "known_error": "In our tests on 74 crystals, none a known magnet or with a U, 83 quadrupole couplings lay typically 10% from the measured ones, but small ones can be far off, and in four salts with nearly degenerate d orbitals Fe's Mössbauer splittings were mostly 1.6 to 3 times too large."}, "notes": ["The gradients are for atoms at rest. Vzz is the tensor's principal value of largest size. A coupling is the size of eQVzz/h, for the isotope's tabulated quadrupole moment Q (Stone, IAEA, INDC(NDS)-0833, 2021). A site's number counts its element's sites in the structure's order.", "The gradients are those of the magnetic state, whose order, uneven filling of the orbitals or slight distortion can give a site a gradient or an asymmetry that the structure's symmetry forbids. Where it makes a site's atoms differ, the largest is given. An NQR line leaves out the hyperfine field of that order, which would split it."], "caution": "Some of these results are doubtful; see the notes after them.", "values": {"sites": {"La1": {"Vzz_1e21_V_per_m2": -5.78, "asymmetry": 0.29, "Vzz_axis": "along c", "isotope": "139La", "quadrupole_coupling_size_MHz": 28.8, "highest_NQR_line_MHz": 6.12}, "La2": {"Vzz_1e21_V_per_m2": 13.2, "asymmetry": 0.21, "Vzz_axis": "towards a neighbouring La", "isotope": "139La", "quadrupole_coupling_size_MHz": 65.7, "highest_NQR_line_MHz": 14.0}, "La3": {"Vzz_1e21_V_per_m2": -5.69, "asymmetry": 0.31, "Vzz_axis": "along b", "isotope": "139La", "quadrupole_coupling_size_MHz": 28.3, "highest_NQR_line_MHz": 6.01}, "Mg1": {"Vzz_1e21_V_per_m2": -0.31, "asymmetry": 0.93, "isotope": "25Mg", "quadrupole_coupling_size_MHz": 1.51, "highest_NQR_line_MHz": 0.403}, "Mg2": {"Vzz_1e21_V_per_m2": 0.31, "asymmetry": 0.03, "isotope": "25Mg", "quadrupole_coupling_size_MHz": 1.5, "highest_NQR_line_MHz": 0.45}}}, "structure": {"cell": {"a": 8.46, "b": 11.155, "c": 5.638}, "sites": [["La", "2a", 0, 0, 0], ["La", "4e", 0.25, 0.25, 0], ["La", "4h", 0.2787, 0, 0.5], ["Mg", "2b", 0.5, 0, 0], ["Mg", "4j", 0, 0.2339, 0.5]], "relaxed_in": "r²SCAN", "starting_structure": "a calculated one from the Alexandria database"}, "ground_state": {"method": "r²SCAN", "program": "dft", "energy_above_hull_meV_per_atom": 63, "magnetic_order": "ferromagnetic", "kind_of_order_is_decided_in_this_method": false}, "notes_on_the_results": {"notes": ["At Mg1 and Mg2, a coarser mesh of k-points may change the gradient by up to a quarter, or by 0.04 × 10²¹ V/m² where it is small.", "Where the asymmetry is near 1, Vzz's sign and axis say little.", "The remaining notes are on the crystal's structure and ground state.", "Another structure of this formula, one from Alexandria in space group P4/mmm, lies 54 meV per atom below the crystal.", "The magnetic order is undecided, since the lowest states are too close to rank with confidence. DFT often gives a metal weak moments that the real one lacks, so this one's may not be real."]}, "run_times": {"this_property": ["r²SCAN single point with electric field gradients, 2 runs (8 atoms, spin-polarised): 84 s (720 k-points) and 88 s (1,584 k-points) on 16 vCPUs."]}}